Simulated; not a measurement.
{"material": "amorphous Lu₀.₉Hf₀.₁O₁.₅₅ on GaN", "family": "amorphous insulators on GaN and silicon carbide", "design": {"channel": "GaN", "host": "Lu", "guest": "Hf", "share": 0.1, "nitrogen": 0}, "what": "one periodic stack of amorphous Lu₀.₉Hf₀.₁O₁.₅₅ and GaN(0001), with two interfaces", "formula": "Ga120Hf4Lu36H18N120O71", "method": "Quenched from the melt with the learned potential PET-MAD, and partly relaxed in r²SCAN with the channel's inner planes held. The barriers use this stack's line-up, HSE06 edges for the channel, and dielectric-dependent PBE0 edges for the vibrating glass. The channel is two mirrored halves, whose backs are capped with hydrogen and face each other across a gap.", "check_against_measurements": {"summary": "Barriers for holes were compared with 18 photoemission values from three groups, mostly of simple oxides on GaN. A change of insulator within one group's values was 0.63 eV off, against 1.03 eV for predicting no change, but among the metal oxides alone it was hardly better than predicting no change. Barriers for electrons failed the same check (1.6 eV off, no better than no change), and oxynitrides, the interface's own dipole and the other properties are unchecked.", "properties": {"barrier for holes": {"bar": "missed, with an error in a change of 0.63 eV, where 0.5 was allowed and predicting no change gives 1.03", "least_change_taken_as_resolved": "0.65 eV"}}, "failed": {"barrier for electrons": "an error in a change of 1.63 eV, against a bar of 0.50 and 1.60 for predicting no change"}}, "known_limit": "Against 12 measured cases on GaN and SiC, ten of this method's conduction edges were within about 0.8 eV, as often high as low. MgO's was about 3 eV too low, and that of an oxide of Al and Ti 1.5 eV too high. So a change in the barrier for electrons between insulators was no better than predicting none.", "caveats": ["By our own rule, a cell is partly crystallised if its cations' strongest Bragg peak is over half a perfect crystal's. Glassy ones have 0.15 to 0.4 of it, and some lie between.", "The hybrid's gaps of these glasses can miss those of real films by about 2 eV either way. Silica's is 9.9 eV against a measured 8.9 (Afanas'ev and Stesmans, 2000), and MgO's barriers on GaN are 2.3 eV for holes and 0.1 for electrons, against a measured 1.2 and 2.8 (Supardan and colleagues, 2019)."], "quench_ps": 13.8, "partly_crystallised": false, "strongest_bragg_peak_of_the_cations": 0.366, "barriers_ev": {"electrons": 1.358, "holes": 1.309}, "r2scan_gap_at_one_k_point_ev": 2.42, "largest_force_left_ev_angstrom": 0.047, "structure_from_learned_potential": {"lattice_angstrom": [[9.567, 5.524, 0.0], [-9.567, 5.524, 0.0], [0.0, 0.0, 45.096]], "sites_fractional": [["Ga", 0.9981, 0.5019, 0.6207], ["Ga", 0.1644, 0.8306, 0.622], ["Ga", 0.9977, 0.0014, 0.6206], ["Ga", 0.1647, 0.3329, 0.6219], ["Ga", 0.3329, 0.6693, 0.6216], ["Ga", 0.335, 0.1731, 0.6196], ["Ga", 0.5004, 0.5073, 0.6211], ["Ga", 0.6648, 0.8396, 0.6231], ["Ga", 0.4967, 0.0046, 0.6234], ["Ga", 0.6648, 0.3389, 0.6222], ["Ga", 0.8327, 0.6733, 0.6235], ["Ga", 0.8301, 0.1719, 0.6217], ["N", 0.1663, 0.6665, 0.6073], ["N", 0.331, 0.0024, 0.6078], ["N", 0.1655, 0.169, 0.6072], ["N", 0.3314, 0.5018, 0.6079], ["N", 0.4977, 0.8374, 0.6085], ["N", 0.5009, 0.3402, 0.6072], ["N", 0.667, 0.674, 0.6081], ["N", 0.8312, 0.0039, 0.608], ["N", 0.6626, 0.1711, 0.608], ["N", 0.8321, 0.5045, 0.6085], ["N", 0.9986, 0.8346, 0.6076], ["N", 0.9988, 0.3354, 0.6075], ["Ga", 0.1668, 0.6668, 0.5643], ["Ga", 0.3332, 0.9997, 0.5646], ["Ga", 0.1663, 0.167, 0.5641], ["Ga", 0.3331, 0.5002, 0.5645], ["Ga", 0.5, 0.834, 0.565], ["Ga", 0.5007, 0.3344, 0.5641], ["Ga", 0.6674, 0.6682, 0.5649], ["Ga", 0.8327, 0.0002, 0.5647], ["Ga", 0.6658, 0.167, 0.5648], ["Ga", 0.8331, 0.5008, 0.5648], ["Ga", 0.9998, 0.8329, 0.5646], ["Ga", 0.9998, 0.3333, 0.5644], ["N", 0.0, 0.5, 0.5504], ["N", 0.1667, 0.8333, 0.5504], ["N", 0.0, 0.0, 0.5504], ["N", 0.1667, 0.3333, 0.5504], ["N", 0.3333, 0.6667, 0.5504], ["N", 0.3333, 0.1667, 0.5504], ["N", 0.5, 0.5, 0.5504], ["N", 0.6667, 0.8333, 0.5504], ["N", 0.5, 0.0, 0.5504], ["N", 0.6667, 0.3333, 0.5504], ["N", 0.8333, 0.6667, 0.5504], ["N", 0.8333, 0.1667, 0.5504], ["Ga", 0.0, 0.5, 0.507], ["Ga", 0.1667, 0.8333, 0.507], ["Ga", 0.0, 0.0, 0.507], ["Ga", 0.1667, 0.3333, 0.507], ["Ga", 0.3333, 0.6667, 0.507], ["Ga", 0.3333, 0.1667, 0.507], ["Ga", 0.5, 0.5, 0.507], ["Ga", 0.6667, 0.8333, 0.507], ["Ga", 0.5, 0.0, 0.507], ["Ga", 0.6667, 0.3333, 0.507], ["Ga", 0.8333, 0.6667, 0.507], ["Ga", 0.8333, 0.1667, 0.507], ["N", 0.1667, 0.6667, 0.4928], ["N", 0.3333, 1.0, 0.4928], ["N", 0.1667, 0.1667, 0.4928], ["N", 0.3333, 0.5, 0.4928], ["N", 0.5, 0.8333, 0.4928], ["N", 0.5, 0.3333, 0.4928], ["N", 0.6667, 0.6667, 0.4928], ["N", 0.8333, 1.0, 0.4928], ["N", 0.6667, 0.1667, 0.4928], ["N", 0.8333, 0.5, 0.4928], ["N", 0.0, 0.8333, 0.4928], ["N", 1.0, 0.3333, 0.4928], ["Ga", 0.1667, 0.6667, 0.4494], ["Ga", 0.3333, 1.0, 0.4494], ["Ga", 0.1667, 0.1667, 0.4494], ["Ga", 0.3333, 0.5, 0.4494], ["Ga", 0.5, 0.8333, 0.4494], ["Ga", 0.5, 0.3333, 0.4494], ["Ga", 0.6667, 0.6667, 0.4494], ["Ga", 0.8333, 1.0, 0.4494], ["Ga", 0.6667, 0.1667, 0.4494], ["Ga", 0.8333, 0.5, 0.4494], ["Ga", 0.0, 0.8333, 0.4494], ["Ga", 1.0, 0.3333, 0.4494], ["N", 0.0, 0.5, 0.4352], ["N", 0.1667, 0.8333, 0.4352], ["N", 0.0, 0.0, 0.4352], ["N", 0.1667, 0.3333, 0.4352], ["N", 0.3333, 0.6667, 0.4352], ["N", 0.3333, 0.1667, 0.4352], ["N", 0.5, 0.5, 0.4352], ["N", 0.6667, 0.8333, 0.4352], ["N", 0.5, 0.0, 0.4352], ["N", 0.6667, 0.3333, 0.4352], ["N", 0.8333, 0.6667, 0.4352], ["N", 0.8333, 0.1667, 0.4352], ["Ga", 0.0, 0.5, 0.3918], ["Ga", 0.1667, 0.8333, 0.3918], ["Ga", 0.0, 0.0, 0.3918], ["Ga", 0.1667, 0.3333, 0.3918], ["Ga", 0.3333, 0.6667, 0.3918], ["Ga", 0.3333, 0.1667, 0.3918], ["Ga", 0.5, 0.5, 0.3918], ["Ga", 0.6667, 0.8333, 0.3918], ["Ga", 0.5, 0.0, 0.3918], ["Ga", 0.6667, 0.3333, 0.3918], ["Ga", 0.8333, 0.6667, 0.3918], ["Ga", 0.8333, 0.1667, 0.3918], ["N", 0.1667, 0.6667, 0.3776], ["N", 0.3333, 1.0, 0.3776], ["N", 0.1667, 0.1667, 0.3776], ["N", 0.3333, 0.5, 0.3776], ["N", 0.5, 0.8333, 0.3776], ["N", 0.5, 0.3333, 0.3776], ["N", 0.6667, 0.6667, 0.3776], ["N", 0.8333, 1.0, 0.3776], ["N", 0.6667, 0.1667, 0.3776], ["N", 0.8333, 0.5, 0.3776], ["N", 0.0, 0.8333, 0.3776], ["N", 1.0, 0.3333, 0.3776], ["H", 0.3333, 1.0, 0.355], ["H", 0.1667, 0.1667, 0.355], ["H", 0.3333, 0.5, 0.355], ["H", 0.5, 0.8333, 0.355], ["H", 0.6667, 0.6667, 0.355], ["H", 0.6667, 0.1667, 0.355], ["H", 0.8333, 0.5, 0.355], ["H", 0.0, 0.8333, 0.355], ["H", 1.0, 0.3333, 0.355], ["Ga", 0.0042, 0.4992, 0.9998], ["Ga", 0.1677, 0.8342, 0.0013], ["Ga", 0.0081, 0.0053, 0.001], ["Ga", 0.1718, 0.334, 0.9985], ["Ga", 0.3358, 0.6677, 0.0002], ["Ga", 0.3383, 0.1635, 0.9986], ["Ga", 0.5047, 0.5025, 0.9995], ["Ga", 0.6669, 0.8344, 0.0031], ["Ga", 0.5052, 0.0013, 0.0004], ["Ga", 0.6724, 0.3381, 0.9995], ["Ga", 0.8368, 0.6674, 0.0022], ["Ga", 0.8427, 0.1653, 0.9994], ["N", 0.1693, 0.6674, 0.0143], ["N", 0.3373, 0.9997, 0.0143], ["N", 0.1757, 0.1709, 0.0139], ["N", 0.3367, 0.5004, 0.0137], ["N", 0.5001, 0.8343, 0.0151], ["N", 0.5031, 0.3336, 0.0132], ["N", 0.6688, 0.6664, 0.015], ["N", 0.8372, 0.9998, 0.0152], ["N", 0.6742, 0.1697, 0.013], ["N", 0.8385, 0.5011, 0.0145], ["N", 0.0024, 0.8357, 0.0152], ["N", 0.0059, 0.3337, 0.0138], ["Ga", 0.1671, 0.6666, 0.0576], ["Ga", 0.3339, 0.0004, 0.0576], ["Ga", 0.1686, 0.1679, 0.0573], ["Ga", 0.3335, 0.4996, 0.0572], ["Ga", 0.4993, 0.8334, 0.0581], ["Ga", 0.5001, 0.3332, 0.057], ["Ga", 0.6666, 0.666, 0.0581], ["Ga", 0.8342, 0.0005, 0.0581], ["Ga", 0.6681, 0.1674, 0.057], ["Ga", 0.8341, 0.4996, 0.0578], ["Ga", 0.0004, 0.8341, 0.0581], ["Ga", 0.0011, 0.3334, 0.0573], ["N", 0.0, 0.5, 0.0718], ["N", 0.1667, 0.8333, 0.0718], ["N", 0.0, 0.0, 0.0718], ["N", 0.1667, 0.3333, 0.0718], ["N", 0.3333, 0.6667, 0.0718], ["N", 0.3333, 0.1667, 0.0718], ["N", 0.5, 0.5, 0.0718], ["N", 0.6667, 0.8333, 0.0718], ["N", 0.5, 0.0, 0.0718], ["N", 0.6667, 0.3333, 0.0718], ["N", 0.8333, 0.6667, 0.0718], ["N", 0.8333, 0.1667, 0.0718], ["Ga", 0.0, 0.5, 0.1152], ["Ga", 0.1667, 0.8333, 0.1152], ["Ga", 0.0, 0.0, 0.1152], ["Ga", 0.1667, 0.3333, 0.1152], ["Ga", 0.3333, 0.6667, 0.1152], ["Ga", 0.3333, 0.1667, 0.1152], ["Ga", 0.5, 0.5, 0.1152], ["Ga", 0.6667, 0.8333, 0.1152], ["Ga", 0.5, 0.0, 0.1152], ["Ga", 0.6667, 0.3333, 0.1152], ["Ga", 0.8333, 0.6667, 0.1152], ["Ga", 0.8333, 0.1667, 0.1152], ["N", 0.1667, 0.6667, 0.1294], ["N", 0.3333, 1.0, 0.1294], ["N", 0.1667, 0.1667, 0.1294], ["N", 0.3333, 0.5, 0.1294], ["N", 0.5, 0.8333, 0.1294], ["N", 0.5, 0.3333, 0.1294], ["N", 0.6667, 0.6667, 0.1294], ["N", 0.8333, 1.0, 0.1294], ["N", 0.6667, 0.1667, 0.1294], ["N", 0.8333, 0.5, 0.1294], ["N", 0.0, 0.8333, 0.1294], ["N", 1.0, 0.3333, 0.1294], ["Ga", 0.1667, 0.6667, 0.1728], ["Ga", 0.3333, 1.0, 0.1728], ["Ga", 0.1667, 0.1667, 0.1728], ["Ga", 0.3333, 0.5, 0.1728], ["Ga", 0.5, 0.8333, 0.1728], ["Ga", 0.5, 0.3333, 0.1728], ["Ga", 0.6667, 0.6667, 0.1728], ["Ga", 0.8333, 1.0, 0.1728], ["Ga", 0.6667, 0.1667, 0.1728], ["Ga", 0.8333, 0.5, 0.1728], ["Ga", 0.0, 0.8333, 0.1728], ["Ga", 1.0, 0.3333, 0.1728], ["N", 0.0, 0.5, 0.187], ["N", 0.1667, 0.8333, 0.187], ["N", 0.0, 0.0, 0.187], ["N", 0.1667, 0.3333, 0.187], ["N", 0.3333, 0.6667, 0.187], ["N", 0.3333, 0.1667, 0.187], ["N", 0.5, 0.5, 0.187], ["N", 0.6667, 0.8333, 0.187], ["N", 0.5, 0.0, 0.187], ["N", 0.6667, 0.3333, 0.187], ["N", 0.8333, 0.6667, 0.187], ["N", 0.8333, 0.1667, 0.187], ["Ga", 0.0, 0.5, 0.2304], ["Ga", 0.1667, 0.8333, 0.2304], ["Ga", 0.0, 0.0, 0.2304], ["Ga", 0.1667, 0.3333, 0.2304], ["Ga", 0.3333, 0.6667, 0.2304], ["Ga", 0.3333, 0.1667, 0.2304], ["Ga", 0.5, 0.5, 0.2304], ["Ga", 0.6667, 0.8333, 0.2304], ["Ga", 0.5, 0.0, 0.2304], ["Ga", 0.6667, 0.3333, 0.2304], ["Ga", 0.8333, 0.6667, 0.2304], ["Ga", 0.8333, 0.1667, 0.2304], ["N", 0.1667, 0.6667, 0.2446], ["N", 0.3333, 1.0, 0.2446], ["N", 0.1667, 0.1667, 0.2446], ["N", 0.3333, 0.5, 0.2446], ["N", 0.5, 0.8333, 0.2446], ["N", 0.5, 0.3333, 0.2446], ["N", 0.6667, 0.6667, 0.2446], ["N", 0.8333, 1.0, 0.2446], ["N", 0.6667, 0.1667, 0.2446], ["N", 0.8333, 0.5, 0.2446], ["N", 0.0, 0.8333, 0.2446], ["N", 1.0, 0.3333, 0.2446], ["H", 0.3333, 1.0, 0.2672], ["H", 0.1667, 0.1667, 0.2672], ["H", 0.3333, 0.5, 0.2672], ["H", 0.5, 0.8333, 0.2672], ["H", 0.6667, 0.6667, 0.2672], ["H", 0.6667, 0.1667, 0.2672], ["H", 0.8333, 0.5, 0.2672], ["H", 0.0, 0.8333, 0.2672], ["H", 1.0, 0.3333, 0.2672], ["O", 0.7111, 0.2248, 0.8952], ["O", 0.2788, 0.6644, 0.7812], ["Lu", 0.1749, 0.5045, 0.9296], ["O", 0.8175, 0.1759, 0.662], ["Lu", 0.6975, 0.1826, 0.9401], ["O", 0.6879, 0.3516, 0.9583], ["Lu", 0.4653, 0.8417, 0.6924], ["Lu", 0.9731, 0.8509, 0.7421], ["Lu", 0.1971, 0.7645, 0.8645], ["O", 0.994, 0.1868, 0.723], ["O", 0.724, 0.3362, 0.8393], ["Hf", 0.482, 0.3513, 0.6865], ["O", 0.005, 0.5056, 0.6626], ["O", 0.3112, 0.8306, 0.726], ["O", 0.6011, 0.6532, 0.8524], ["Lu", 0.3077, 0.2917, 0.8079], ["Lu", 0.4324, 0.4633, 0.8694], ["O", 0.7101, 0.3619, 0.7787], ["O", 0.5262, 0.7214, 0.7229], ["Lu", 0.9188, 0.0832, 0.8132], ["O", 0.6714, 0.691, 0.9122], ["Lu", 0.1956, 0.2363, 0.739], ["O", 0.0184, 0.5075, 0.959], ["O", 0.5249, 0.8512, 0.906], ["O", 0.658, 0.8287, 0.9623], ["O", 0.4903, 0.2032, 0.7167], ["Lu", 0.3353, 0.9655, 0.9352], ["O", 0.0059, 0.0089, 0.6617], ["O", 0.151, 0.5141, 0.7257], ["O", 0.3787, 0.3934, 0.7202], ["Lu", 0.0129, 0.1624, 0.926], ["O", 0.857, 0.6871, 0.818], ["O", 0.156, 0.0262, 0.7245], ["O", 0.3456, 0.1485, 0.9573], ["Lu", 0.5425, 0.1985, 0.8681], ["O", 0.5716, 0.0294, 0.8382], ["O", 0.9505, 0.2805, 0.8293], ["O", 0.4948, 0.0093, 0.6642], ["O", 0.8561, 0.1624, 0.9583], ["Hf", 0.1438, 0.6771, 0.7495], ["O", 0.6544, 0.3499, 0.664], ["O", 0.1862, 0.3561, 0.7762], ["O", 0.1179, 0.0967, 0.8221], ["O", 0.8172, 0.8645, 0.7179], ["O", 0.0394, 0.5605, 0.8434], ["Lu", 0.5761, 0.8569, 0.8618], ["Lu", 0.6812, 0.5061, 0.9288], ["O", 0.3397, 0.1899, 0.6613], ["Lu", 0.9001, 0.3575, 0.8686], ["O", 0.3468, 0.2084, 0.7681], ["Lu", 0.6628, 0.6879, 0.6905], ["Lu", 0.1769, 0.0003, 0.6786], ["O", 0.1799, 0.3338, 0.9566], ["O", 0.1816, 0.6947, 0.9092], ["O", 0.5171, 0.3615, 0.9003], ["Lu", 0.3479, 0.0296, 0.747], ["Lu", 0.8547, 0.5307, 0.6914], ["O", 0.0073, 0.5055, 0.778], ["Lu", 0.9406, 0.3201, 0.748], ["Hf", 0.1601, 0.4958, 0.6815], ["O", 0.8212, 0.6721, 0.6642], ["Lu", 0.8645, 0.0453, 0.6876], ["O", 0.3657, 0.5231, 0.9088], ["Lu", 0.6734, 0.1771, 0.802], ["Lu", 0.4037, 0.861, 0.8061], ["O", 0.3438, 0.6635, 0.9593], ["Lu", 0.0123, 0.6664, 0.9359], ["Lu", 0.0617, 0.8797, 0.8129], ["O", 0.6632, 0.0146, 0.714], ["O", 0.515, 0.0138, 0.959], ["Lu", 0.3516, 0.3193, 0.9345], ["O", 0.66, 0.8495, 0.6643], ["O", 0.6568, 0.5026, 0.7131], ["O", 0.1607, 0.3405, 0.6629], ["O", 0.8106, 0.1282, 0.7767], ["O", 0.782, 0.9089, 0.8389], ["O", 0.8417, 0.6713, 0.9607], ["Lu", 0.15, 0.4846, 0.8137], ["O", 0.3965, 0.2553, 0.8467], ["O", 0.883, 0.9016, 0.7798], ["Lu", 0.7065, 0.9246, 0.7509], ["O", 0.8262, 0.348, 0.7156], ["O", 0.864, 0.6149, 0.9003], ["O", 0.0519, 0.8601, 0.8618], ["O", 0.3438, 0.0204, 0.889], ["Lu", 0.6608, 0.182, 0.6901], ["Lu", 0.86, 0.5038, 0.8105], ["O", 0.2889, 0.4361, 0.8354], ["O", 0.1588, 0.8404, 0.9604], ["O", 0.9064, 0.9561, 0.9019], ["O", 0.3251, 0.6597, 0.664], ["O", 0.9803, 0.6716, 0.7264], ["O", 0.3667, 0.74, 0.846], ["O", 0.139, 0.8453, 0.7701], ["O", 0.5064, 0.5134, 0.6623], ["O", 0.1626, 0.8262, 0.662], ["O", 0.4986, 0.0381, 0.7766], ["Hf", 0.5075, 0.7027, 0.9323], ["O", 0.2004, 0.2099, 0.901], ["Lu", 0.8356, 0.8468, 0.9421], ["Lu", 0.6803, 0.7136, 0.8085], ["Lu", 0.2046, 0.0811, 0.8682], ["O", 0.514, 0.5083, 0.9581], ["O", 0.2543, 0.9028, 0.8256], ["O", 0.5631, 0.7912, 0.7845], ["Lu", 0.4078, 0.5927, 0.7585], ["Lu", 0.8316, 0.7691, 0.8738], ["Lu", 0.5604, 0.3772, 0.7531], ["O", 0.5245, 0.5138, 0.7826], ["O", 0.0081, 0.0187, 0.9607], ["O", 0.0171, 0.3394, 0.9033]]}, "structure_after_r2scan": {"lattice_angstrom": [[9.567, 5.524, 0.0], [-9.567, 5.524, 0.0], [0.0, 0.0, 45.096]], "sites_fractional": [["Ga", 0.995, 0.4978, 0.621], ["Ga", 0.1619, 0.8269, 0.6219], ["Ga", 0.9945, 0.9973, 0.6204], ["Ga", 0.1613, 0.3282, 0.6216], ["Ga", 0.3287, 0.6636, 0.6217], ["Ga", 0.331, 0.168, 0.6196], ["Ga", 0.4964, 0.5012, 0.6213], ["Ga", 0.6609, 0.834, 0.6228], ["Ga", 0.4926, 0.9983, 0.6232], ["Ga", 0.6602, 0.3331, 0.6226], ["Ga", 0.83, 0.6678, 0.6238], ["Ga", 0.8265, 0.1674, 0.6221], ["N", 0.1629, 0.6622, 0.6074], ["N", 0.3283, 0.9986, 0.6076], ["N", 0.1623, 0.1647, 0.607], ["N", 0.3286, 0.4975, 0.6078], ["N", 0.4939, 0.8317, 0.6084], ["N", 0.4974, 0.3353, 0.6073], ["N", 0.6639, 0.6684, 0.6083], ["N", 0.8278, 0.9998, 0.6081], ["N", 0.659, 0.1664, 0.6082], ["N", 0.8285, 0.4992, 0.6088], ["N", 0.9954, 0.8302, 0.6076], ["N", 0.9954, 0.3313, 0.6076], ["Ga", 0.1665, 0.6663, 0.5644], ["Ga", 0.333, 0.9995, 0.5646], ["Ga", 0.166, 0.1666, 0.5641], ["Ga", 0.3328, 0.4998, 0.5646], ["Ga", 0.4994, 0.8334, 0.565], ["Ga", 0.5003, 0.3339, 0.5643], ["Ga", 0.667, 0.6674, 0.5651], ["Ga", 0.8323, 0.9999, 0.5648], ["Ga", 0.6654, 0.1666, 0.565], ["Ga", 0.8325, 0.5002, 0.5651], ["Ga", 0.9992, 0.8324, 0.5647], ["Ga", 0.9994, 0.3329, 0.5646], ["N", 0.0, 0.5, 0.5504], ["N", 0.1667, 0.8333, 0.5504], ["N", 0.0, 0.0, 0.5504], ["N", 0.1667, 0.3333, 0.5504], ["N", 0.3333, 0.6667, 0.5504], ["N", 0.3333, 0.1667, 0.5504], ["N", 0.5, 0.5, 0.5504], ["N", 0.6667, 0.8333, 0.5504], ["N", 0.5, 0.0, 0.5504], ["N", 0.6667, 0.3333, 0.5504], ["N", 0.8333, 0.6667, 0.5504], ["N", 0.8333, 0.1667, 0.5504], ["Ga", 0.0, 0.5, 0.507], ["Ga", 0.1667, 0.8333, 0.507], ["Ga", 0.0, 0.0, 0.507], ["Ga", 0.1667, 0.3333, 0.507], ["Ga", 0.3333, 0.6667, 0.507], ["Ga", 0.3333, 0.1667, 0.507], ["Ga", 0.5, 0.5, 0.507], ["Ga", 0.6667, 0.8333, 0.507], ["Ga", 0.5, 0.0, 0.507], ["Ga", 0.6667, 0.3333, 0.507], ["Ga", 0.8333, 0.6667, 0.507], ["Ga", 0.8333, 0.1667, 0.507], ["N", 0.1667, 0.6667, 0.4928], ["N", 0.3333, 1.0, 0.4928], ["N", 0.1667, 0.1667, 0.4928], ["N", 0.3333, 0.5, 0.4928], ["N", 0.5, 0.8333, 0.4928], ["N", 0.5, 0.3333, 0.4928], ["N", 0.6667, 0.6667, 0.4928], ["N", 0.8333, 1.0, 0.4928], ["N", 0.6667, 0.1667, 0.4928], ["N", 0.8333, 0.5, 0.4928], ["N", 0.0, 0.8333, 0.4928], ["N", 1.0, 0.3333, 0.4928], ["Ga", 0.1667, 0.6667, 0.4494], ["Ga", 0.3333, 1.0, 0.4494], ["Ga", 0.1667, 0.1667, 0.4494], ["Ga", 0.3333, 0.5, 0.4494], ["Ga", 0.5, 0.8333, 0.4494], ["Ga", 0.5, 0.3333, 0.4494], ["Ga", 0.6667, 0.6667, 0.4494], ["Ga", 0.8333, 1.0, 0.4494], ["Ga", 0.6667, 0.1667, 0.4494], ["Ga", 0.8333, 0.5, 0.4494], ["Ga", 0.0, 0.8333, 0.4494], ["Ga", 1.0, 0.3333, 0.4494], ["N", 0.0, 0.5, 0.4352], ["N", 0.1667, 0.8333, 0.4352], ["N", 0.0, 0.0, 0.4352], ["N", 0.1667, 0.3333, 0.4352], ["N", 0.3333, 0.6667, 0.4352], ["N", 0.3333, 0.1667, 0.4352], ["N", 0.5, 0.5, 0.4352], ["N", 0.6667, 0.8333, 0.4352], ["N", 0.5, 0.0, 0.4352], ["N", 0.6667, 0.3333, 0.4352], ["N", 0.8333, 0.6667, 0.4352], ["N", 0.8333, 0.1667, 0.4352], ["Ga", 0.0, 0.5, 0.3918], ["Ga", 0.1667, 0.8333, 0.3918], ["Ga", 0.0, 0.0, 0.3918], ["Ga", 0.1667, 0.3333, 0.3918], ["Ga", 0.3333, 0.6667, 0.3918], ["Ga", 0.3333, 0.1667, 0.3918], ["Ga", 0.5, 0.5, 0.3918], ["Ga", 0.6667, 0.8333, 0.3918], ["Ga", 0.5, 0.0, 0.3918], ["Ga", 0.6667, 0.3333, 0.3918], ["Ga", 0.8333, 0.6667, 0.3918], ["Ga", 0.8333, 0.1667, 0.3918], ["N", 0.1667, 0.6667, 0.3776], ["N", 0.3333, 1.0, 0.3776], ["N", 0.1667, 0.1667, 0.3776], ["N", 0.3333, 0.5, 0.3776], ["N", 0.5, 0.8333, 0.3776], ["N", 0.5, 0.3333, 0.3776], ["N", 0.6667, 0.6667, 0.3776], ["N", 0.8333, 1.0, 0.3776], ["N", 0.6667, 0.1667, 0.3776], ["N", 0.8333, 0.5, 0.3776], ["N", 0.0, 0.8333, 0.3776], ["N", 1.0, 0.3333, 0.3776], ["H", 0.3333, 1.0, 0.355], ["H", 0.1667, 0.1667, 0.355], ["H", 0.3333, 0.5, 0.355], ["H", 0.5, 0.8333, 0.355], ["H", 0.6667, 0.6667, 0.355], ["H", 0.6667, 0.1667, 0.355], ["H", 0.8333, 0.5, 0.355], ["H", 0.0, 0.8333, 0.355], ["H", 1.0, 0.3333, 0.355], ["Ga", 0.0053, 0.4993, 0.0002], ["Ga", 0.1722, 0.8368, 0.9994], ["Ga", 0.0083, 0.0053, 0.0013], ["Ga", 0.1716, 0.3324, 0.9991], ["Ga", 0.3359, 0.6683, 0.0], ["Ga", 0.3391, 0.1646, 0.9998], ["Ga", 0.5058, 0.5023, 1.0], ["Ga", 0.6688, 0.8352, 0.0025], ["Ga", 0.5024, 0.0004, 0.0002], ["Ga", 0.672, 0.3387, 0.0001], ["Ga", 0.8384, 0.6681, 0.0022], ["Ga", 0.8432, 0.1652, 0.9995], ["N", 0.1703, 0.6683, 0.0141], ["N", 0.3373, 0.999, 0.0149], ["N", 0.1744, 0.1703, 0.0147], ["N", 0.3373, 0.5011, 0.0134], ["N", 0.5015, 0.834, 0.0148], ["N", 0.5053, 0.3363, 0.0143], ["N", 0.6706, 0.6673, 0.0149], ["N", 0.8376, 0.9999, 0.0152], ["N", 0.6739, 0.1695, 0.0128], ["N", 0.8399, 0.5019, 0.0146], ["N", 0.0056, 0.8359, 0.0144], ["N", 0.0062, 0.3335, 0.0139], ["Ga", 0.1672, 0.6673, 0.0573], ["Ga", 0.3335, 0.9997, 0.0576], ["Ga", 0.1681, 0.1677, 0.0575], ["Ga", 0.3336, 0.4998, 0.057], ["Ga", 0.4995, 0.8335, 0.0578], ["Ga", 0.5005, 0.3337, 0.0573], ["Ga", 0.6668, 0.6662, 0.058], ["Ga", 0.8341, 0.0005, 0.058], ["Ga", 0.6678, 0.1671, 0.0568], ["Ga", 0.8342, 0.4999, 0.0577], ["Ga", 0.0013, 0.8341, 0.0576], ["Ga", 0.001, 0.3333, 0.0573], ["N", 0.0, 0.5, 0.0718], ["N", 0.1667, 0.8333, 0.0718], ["N", 0.0, 0.0, 0.0718], ["N", 0.1667, 0.3333, 0.0718], ["N", 0.3333, 0.6667, 0.0718], ["N", 0.3333, 0.1667, 0.0718], ["N", 0.5, 0.5, 0.0718], ["N", 0.6667, 0.8333, 0.0718], ["N", 0.5, 0.0, 0.0718], ["N", 0.6667, 0.3333, 0.0718], ["N", 0.8333, 0.6667, 0.0718], ["N", 0.8333, 0.1667, 0.0718], ["Ga", 0.0, 0.5, 0.1152], ["Ga", 0.1667, 0.8333, 0.1152], ["Ga", 0.0, 0.0, 0.1152], ["Ga", 0.1667, 0.3333, 0.1152], ["Ga", 0.3333, 0.6667, 0.1152], ["Ga", 0.3333, 0.1667, 0.1152], ["Ga", 0.5, 0.5, 0.1152], ["Ga", 0.6667, 0.8333, 0.1152], ["Ga", 0.5, 0.0, 0.1152], ["Ga", 0.6667, 0.3333, 0.1152], ["Ga", 0.8333, 0.6667, 0.1152], ["Ga", 0.8333, 0.1667, 0.1152], ["N", 0.1667, 0.6667, 0.1294], ["N", 0.3333, 1.0, 0.1294], ["N", 0.1667, 0.1667, 0.1294], ["N", 0.3333, 0.5, 0.1294], ["N", 0.5, 0.8333, 0.1294], ["N", 0.5, 0.3333, 0.1294], ["N", 0.6667, 0.6667, 0.1294], ["N", 0.8333, 1.0, 0.1294], ["N", 0.6667, 0.1667, 0.1294], ["N", 0.8333, 0.5, 0.1294], ["N", 0.0, 0.8333, 0.1294], ["N", 1.0, 0.3333, 0.1294], ["Ga", 0.1667, 0.6667, 0.1728], ["Ga", 0.3333, 1.0, 0.1728], ["Ga", 0.1667, 0.1667, 0.1728], ["Ga", 0.3333, 0.5, 0.1728], ["Ga", 0.5, 0.8333, 0.1728], ["Ga", 0.5, 0.3333, 0.1728], ["Ga", 0.6667, 0.6667, 0.1728], ["Ga", 0.8333, 1.0, 0.1728], ["Ga", 0.6667, 0.1667, 0.1728], ["Ga", 0.8333, 0.5, 0.1728], ["Ga", 0.0, 0.8333, 0.1728], ["Ga", 1.0, 0.3333, 0.1728], ["N", 0.0, 0.5, 0.187], ["N", 0.1667, 0.8333, 0.187], ["N", 0.0, 0.0, 0.187], ["N", 0.1667, 0.3333, 0.187], ["N", 0.3333, 0.6667, 0.187], ["N", 0.3333, 0.1667, 0.187], ["N", 0.5, 0.5, 0.187], ["N", 0.6667, 0.8333, 0.187], ["N", 0.5, 0.0, 0.187], ["N", 0.6667, 0.3333, 0.187], ["N", 0.8333, 0.6667, 0.187], ["N", 0.8333, 0.1667, 0.187], ["Ga", 0.0, 0.5, 0.2304], ["Ga", 0.1667, 0.8333, 0.2304], ["Ga", 0.0, 0.0, 0.2304], ["Ga", 0.1667, 0.3333, 0.2304], ["Ga", 0.3333, 0.6667, 0.2304], ["Ga", 0.3333, 0.1667, 0.2304], ["Ga", 0.5, 0.5, 0.2304], ["Ga", 0.6667, 0.8333, 0.2304], ["Ga", 0.5, 0.0, 0.2304], ["Ga", 0.6667, 0.3333, 0.2304], ["Ga", 0.8333, 0.6667, 0.2304], ["Ga", 0.8333, 0.1667, 0.2304], ["N", 0.1667, 0.6667, 0.2446], ["N", 0.3333, 1.0, 0.2446], ["N", 0.1667, 0.1667, 0.2446], ["N", 0.3333, 0.5, 0.2446], ["N", 0.5, 0.8333, 0.2446], ["N", 0.5, 0.3333, 0.2446], ["N", 0.6667, 0.6667, 0.2446], ["N", 0.8333, 1.0, 0.2446], ["N", 0.6667, 0.1667, 0.2446], ["N", 0.8333, 0.5, 0.2446], ["N", 0.0, 0.8333, 0.2446], ["N", 1.0, 0.3333, 0.2446], ["H", 0.3333, 1.0, 0.2672], ["H", 0.1667, 0.1667, 0.2672], ["H", 0.3333, 0.5, 0.2672], ["H", 0.5, 0.8333, 0.2672], ["H", 0.6667, 0.6667, 0.2672], ["H", 0.6667, 0.1667, 0.2672], ["H", 0.8333, 0.5, 0.2672], ["H", 0.0, 0.8333, 0.2672], ["H", 1.0, 0.3333, 0.2672], ["O", 0.6921, 0.1962, 0.8968], ["O", 0.2609, 0.6205, 0.7807], ["Lu", 0.1708, 0.4931, 0.9292], ["O", 0.8063, 0.1623, 0.6622], ["Lu", 0.6898, 0.1771, 0.942], ["O", 0.6898, 0.3543, 0.959], ["Lu", 0.4532, 0.8246, 0.6926], ["Lu", 0.9583, 0.8221, 0.7418], ["Lu", 0.1688, 0.7112, 0.8617], ["O", 0.9775, 0.1653, 0.7222], ["O", 0.6967, 0.2984, 0.8405], ["Hf", 0.4684, 0.3369, 0.6876], ["O", 0.9967, 0.4935, 0.6629], ["O", 0.2976, 0.802, 0.7266], ["O", 0.5785, 0.6134, 0.8518], ["Lu", 0.2729, 0.2393, 0.8097], ["Lu", 0.3997, 0.429, 0.8693], ["O", 0.6899, 0.3248, 0.7794], ["O", 0.5167, 0.7031, 0.7217], ["Lu", 0.8976, 0.0447, 0.813], ["O", 0.6748, 0.6947, 0.9103], ["Lu", 0.1743, 0.2085, 0.7395], ["O", 0.0203, 0.5043, 0.9593], ["O", 0.5024, 0.8313, 0.9076], ["O", 0.6632, 0.8232, 0.9617], ["O", 0.4708, 0.1792, 0.7166], ["Lu", 0.3477, 0.8859, 0.9284], ["O", 0.9983, 0.999, 0.6614], ["O", 0.1383, 0.4862, 0.7261], ["O", 0.3605, 0.3731, 0.7216], ["Lu", 0.0151, 0.1585, 0.9265], ["O", 0.8393, 0.6531, 0.82], ["O", 0.1397, 0.0026, 0.7251], ["O", 0.3524, 0.1614, 0.9603], ["Lu", 0.5203, 0.1902, 0.8731], ["O", 0.5659, 0.9735, 0.8359], ["O", 0.9216, 0.236, 0.8301], ["O", 0.4848, 0.9922, 0.6638], ["O", 0.8542, 0.1587, 0.9583], ["Hf", 0.129, 0.6469, 0.7501], ["O", 0.6425, 0.3345, 0.6644], ["O", 0.1287, 0.2851, 0.7793], ["O", 0.0927, 0.0523, 0.8253], ["O", 0.8081, 0.8462, 0.7174], ["O", 0.0122, 0.5124, 0.8433], ["Lu", 0.5572, 0.8117, 0.8632], ["Lu", 0.6785, 0.4994, 0.9289], ["O", 0.3305, 0.1799, 0.6611], ["Lu", 0.8761, 0.3158, 0.8688], ["O", 0.3306, 0.182, 0.7689], ["Lu", 0.6555, 0.6725, 0.6898], ["Lu", 0.1686, 0.9912, 0.6789], ["O", 0.1773, 0.3291, 0.9571], ["O", 0.1801, 0.6807, 0.9087], ["O", 0.5145, 0.3526, 0.9006], ["Lu", 0.33, 0.9998, 0.7479], ["Lu", 0.8393, 0.5075, 0.6917], ["O", 0.9864, 0.4754, 0.7782], ["Lu", 0.9161, 0.2873, 0.7487], ["Hf", 0.1509, 0.4821, 0.6818], ["O", 0.8144, 0.6565, 0.6644], ["Lu", 0.8511, 0.0273, 0.687], ["O", 0.3635, 0.5169, 0.9092], ["Lu", 0.651, 0.1374, 0.8036], ["Lu", 0.394, 0.8183, 0.8062], ["O", 0.3442, 0.6694, 0.9586], ["Lu", 0.0112, 0.6596, 0.9359], ["Lu", 0.0461, 0.8431, 0.8132], ["O", 0.6495, 0.9959, 0.7141], ["O", 0.5109, 0.0042, 0.9593], ["Lu", 0.3502, 0.3107, 0.9356], ["O", 0.6526, 0.8353, 0.664], ["O", 0.6421, 0.4837, 0.7137], ["O", 0.1532, 0.33, 0.6625], ["O", 0.7883, 0.0936, 0.7768], ["O", 0.7694, 0.8707, 0.8405], ["O", 0.8434, 0.6701, 0.9603], ["Lu", 0.1221, 0.4376, 0.8121], ["O", 0.3653, 0.2195, 0.8494], ["O", 0.8644, 0.8659, 0.78], ["Lu", 0.6919, 0.8974, 0.7502], ["O", 0.8084, 0.3263, 0.7163], ["O", 0.8564, 0.5931, 0.9008], ["O", 0.0419, 0.8201, 0.8619], ["O", 0.3338, 0.0032, 0.8915], ["Lu", 0.6448, 0.1631, 0.6905], ["Lu", 0.8358, 0.4665, 0.8113], ["O", 0.2673, 0.4002, 0.8334], ["O", 0.1736, 0.8328, 0.9584], ["O", 0.9424, 0.9508, 0.9], ["O", 0.315, 0.646, 0.6639], ["O", 0.9671, 0.6433, 0.7265], ["O", 0.3497, 0.6973, 0.8474], ["O", 0.1238, 0.8182, 0.7694], ["O", 0.4961, 0.498, 0.6625], ["O", 0.1598, 0.8209, 0.6618], ["O", 0.473, 0.0038, 0.7786], ["Hf", 0.5078, 0.6874, 0.9336], ["O", 0.2031, 0.215, 0.9009], ["Lu", 0.8422, 0.8439, 0.9405], ["Lu", 0.6619, 0.6781, 0.8081], ["Lu", 0.1697, 0.042, 0.8743], ["O", 0.5143, 0.5106, 0.958], ["O", 0.2282, 0.8401, 0.8233], ["O", 0.5489, 0.7595, 0.7833], ["Lu", 0.4011, 0.5686, 0.7561], ["Lu", 0.8236, 0.7407, 0.8719], ["Lu", 0.546, 0.3479, 0.7537], ["O", 0.5186, 0.4931, 0.7807], ["O", 0.0062, 0.0153, 0.961], ["O", 0.0094, 0.3292, 0.9038]]}, "definitions": "The barrier for holes is the channel's valence edge less the insulator's, and that for electrons is the insulator's conduction edge less the channel's. By our own rule, the glass's valence edge passes over one filled level for every 20 anions, which in oxides usually puts it 0.2 to 0.7 eV under the highest, and with nitrogen can put it further. Its conduction edge passes over up to as many empty levels that are spread over fewer than ten atoms.", "run_times": ["r²SCAN and HSE06 on the channel's crystal (4 atoms): 11 s on 16 vCPUs (Intel Xeon).", "melt, quench and vibrations of the glass with PET-MAD, 6 runs (102 atoms): 1,011 to 1,503 s each on 4 vCPUs (Intel Xeon).", "r²SCAN relaxation of the glass in the DFT code, 6 runs (102 atoms): 425 to 1,458 s each on 16 vCPUs (Intel Xeon).", "levels of the glass in the DFT code, once with HSE06 and twice with dielectric-dependent PBE0, 6 runs (102 atoms): 861 to 1,681 s each on 16 vCPUs (Intel Xeon).", "melt and quench of the insulator on the channel with PET-MAD, 10 runs (279 atoms): 492 to 1,626 s each on 16 vCPUs (AMD EPYC, Intel Xeon).", "r²SCAN relaxation of the stack in the DFT code, 10 runs (369 atoms): 461 to 1,441 s each on 16 vCPUs (AMD EPYC, Intel Xeon)."]}